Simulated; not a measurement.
{"formula": "Rb3Mn2Se4", "space_group": "C2/c", "property": "relaxed structure and formation energy", "method": {"name": "r²SCAN+rVV10", "program": "dft"}, "notes": ["A learned potential took the relaxation's first steps, and DFT finished it. No distortion of lower symmetry was looked for, except any that an order of spins or orbitals brings, so the crystal may be unstable against one.", "The hull is built from a list of measured and predicted phases of these elements, in the same method. Most of those were relaxed by a learned potential and then loosely by DFT, which in a few left the potential's cell as it was.", "In our tests the cohesive energies of 22 transition metals missed by 0.4 eV per atom on average, and a compound carries its elements' errors in proportion.", "The states at the Fermi level are averaged over about 0.1 eV.", "A label such as Rb1 counts that element's sites, in the structure's order.", "The formation energy is relative to bcc Rb, antiferromagnetic δ-Mn (lower in r²SCAN+rVV10 than its usual form) and trigonal Se.", "Our list of phases has no other structure of this formula, so none was compared.", "r²SCAN+rVV10 can give a metal moments that are too large, or that the real one lacks, and can choose the wrong order."], "structure": {"cell": {"a": 14.857, "b": 10.995, "c": 6.891, "beta": 92.59}, "sites": [["Rb", "4e", 0, 0.0971, 0.25], ["Rb", "8f", 0.116, 0.3663, 0.5267], ["Mn", "8f", 0.2138, 0.1263, 0.9412], ["Se", "8f", 0.1252, 0.3125, 0.0157], ["Se", "8f", 0.1728, 0.0666, 0.6017]], "relaxed_in": "r²SCAN+rVV10", "before_relaxation": {"source": "a calculated one from the Alexandria database", "space_group": "C2/c", "cell": {"a": 14.889, "b": 11.191, "c": 7.265, "beta": 94.93}, "sites": [["Rb", "4e", 0, 0.0982, 0.25], ["Rb", "8f", 0.1236, 0.3652, 0.5472], ["Mn", "8f", 0.2111, 0.1216, 0.9384], ["Se", "8f", 0.1284, 0.3081, 0.0238], ["Se", "8f", 0.1743, 0.0617, 0.6112]]}}, "values": {"formation_energy_eV_per_atom": -1.166, "energy_above_hull_meV_per_atom": 41, "cohesive_energy_eV_per_atom": 3.41, "band_gap_eV": 0.0, "states_at_fermi_level_per_eV_per_atom": 0.3, "unenhanced_sommerfeld_coefficient_mJ_per_K2_per_mol_of_atoms": 0.71, "density_g_per_cm3": 4.03, "volume_Å3_per_atom": 31.24, "magnetic_order": "antiferromagnetic", "kind_of_order_is_decided_in_this_method": true, "net_moment_μB_per_formula_unit": 0.0, "dimensions_of_bonding": 3, "is_polar": false, "nearest_neighbours_Å": {"Mn–Se": 2.48, "Rb–Se": 3.33}, "neighbours": {"Rb1": "6 Se (2 at 3.33, 2 at 3.46 and 2 at 3.47 Å)", "Rb2": "6 Se at 3.38 to 3.63 Å", "Mn": "4 Se (2 at 2.48, 1 at 2.49 and 1 at 2.50 Å) and 1 Mn at 3.02 Å [MnSe₄ tetrahedron, angles 98 to 118°]", "Se1": "2 Mn at 2.49 and 2.50 Å (75° apart) and 5 Rb at 3.42 to 3.63 Å", "Se2": "2 Mn at 2.48 Å (126° apart) and 4 Rb at 3.33 to 3.47 Å"}, "shortest_distances_of_other_pairs_Å": {"Rb–Mn": 3.82, "Rb–Rb": 3.88}, "lowest_mixture_of_other_formulas": [{"formula": "Rb2MnSe2", "space_group": "Ibam", "share_of_atoms": 0.486, "formation_energy_eV_per_atom": -1.282, "structure_is_from": "the Materials Project"}, {"formula": "Rb2Mn3Se4", "space_group": "Ibam", "share_of_atoms": 0.375, "formation_energy_eV_per_atom": -1.199, "structure_is_from": "the Materials Project"}, {"formula": "Rb2Se3", "space_group": "Cmc2_1", "share_of_atoms": 0.139, "formation_energy_eV_per_atom": -0.967, "structure_is_from": "the Materials Project"}], "energy_above_that_mixture_meV_per_atom": 41}, "notes_on_the_results": {"notes": ["Through its 4 Se, Mn shares an edge with 1 Mn, and corners with 2 Mn (Mn–Se–Mn 126°). That count leaves out Rb.", "The relaxed crystal is itself among the listed phases, one from Alexandria."], "on_the_method": {"known_error": "On compounds with a large volume per atom in our tests, it missed measured formation enthalpies by 0.06 eV per atom and volumes by 1.7% on average. Its competing phases and elements may have used any of our builds. Put on one zero, their energies agreed within 0.13 meV per atom in nine of ten, but about one magnetic run in fifty ended in another state."}}, "run_times": {"relaxation_and_ground_state": ["The learned potential PET-OMat, first guess at the structure, which DFT may not use (18 atoms): 15 s on 4 vCPUs (AMD EPYC).", "r²SCAN+rVV10 single point, 16 runs (spin-polarised): from 21 s (36 atoms, 48 k-points, light settings) to 1.8 min (36 atoms, 90 k-points) on 16 vCPUs, summing to 13 min.", "r²SCAN+rVV10 relaxation, 3 runs (spin-polarised): from 65 s (18 atoms, 64 k-points, 6 steps) to 1.7 min (18 atoms, 80 k-points, 5 steps) on 16 vCPUs (Intel Xeon), summing to 4.0 min.", "r²SCAN+rVV10 single point with band energies (18 atoms, 180 k-points, bands at 129 k-points, spin-polarised): 4.4 min on 16 vCPUs (Intel Xeon).", "Together these used 5.7 vCPU-hours."]}}